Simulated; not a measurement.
{"formula": "Pb5Al3F19", "space_group": "I4cm", "property": "band gap under pressure", "method": {"name": "r²SCAN, from cells of slightly less and more volume with the shape and atoms relaxed, at 0 K", "program": "dft", "known_error": "In our tests of r²SCAN on nine mostly stiff crystals without moments, the gap's dE/d ln V was on average 1.0 eV from the measured one and its dE/dP 7 meV per GPa, though a soft crystal's error per GPa can be many times that."}, "notes": ["The slopes leave out spin–orbit coupling, which can change them.", "The remaining notes are on the crystal's structure and ground state.", "Without spin–orbit coupling, the gap in r²SCAN of a halide of Tl or Pb is typically about 10% too narrow.", "With spin–orbit coupling a gap in r²SCAN is usually too narrow, so it needn't be nearer the real one than the gap without."], "caution": "Some of these results are doubtful; see the notes after them.", "structure": {"cell": {"a": 14.113, "c": 7.445}, "sites": [["Pb", "4b", 0.5, 0, 0], ["Pb", "16d", 0.0747, 0.2234, 0.1165], ["Al", "4a", 0, 0, 0.4456], ["Al", "8c", 0.1609, 0.6609, 0.1543], ["F", "4a", 0, 0, 0.1998], ["F", "8c", 0.0782, 0.5782, 0.2498], ["F", "8c", 0.1165, 0.6165, 0.6251], ["F", "8c", 0.2443, 0.7443, 0.071], ["F", "16d", 0.0529, 0.1148, 0.4537], ["F", "16d", 0.067, 0.3069, 0.4955], ["F", "16d", 0.1132, 0.2488, 0.8052]], "relaxed_in": "r²SCAN", "starting_structure": "a measured one from the Crystallography Open Database"}, "values": {"gap_slope_with_pressure_meV_per_GPa": -11.7, "gap_slope_with_log_volume_eV": 0.47, "least_direct_gap_slope_with_log_volume_eV": 0.61, "hydrostatic_bulk_modulus_GPa": 40.3}, "ground_state": {"method": "r²SCAN", "program": "dft", "energy_above_hull_meV_per_atom": 2, "band_gap_eV": 5.7, "band_gap_with_spin_orbit_eV": 5.15, "magnetic_order": "none"}, "notes_on_the_results": {"notes": ["With 2% less and more volume (steps of 0.02 in ln V), and the shape and atoms relaxed, the pressure changes by +0.88 and −0.73 GPa, which is a bulk modulus of 40.3 GPa. Each 1% of volume changes a by 0.21% and c by 0.57%.", "The r²SCAN gap changes by −9 meV when squeezed and by +10 meV when stretched, so dE/d ln V is 0.47 eV and dE/dP is −11.7 meV per GPa.", "The least direct gap changes by −12 meV when squeezed and by +12 meV when stretched, so its dE/d ln V is 0.61 eV and its dE/dP is −15.1 meV per GPa.", "A slope of under 1 eV in the volume is within the method's error, so even its sign is unsure.", "The remaining notes are on the crystal's structure and ground state.", "The ground state's band edges weren't searched for again with spin–orbit coupling, so its gap with that may be too wide."]}, "run_times": {"this_property": ["r²SCAN relaxation in a fixed cell, 7 runs (54 atoms, 81 k-points): from 49 s (1 step) to 5.0 min (6 steps) on 16 vCPUs (AMD EPYC), summing to 13 min.", "r²SCAN single point with band energies, 3 runs (54 atoms, 3×3×3 k-mesh, bands at 16 k-points): 23 to 26 s each on 16 vCPUs, summing to 74 s.", "Together these used 3.7 vCPU-hours."]}}